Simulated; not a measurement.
{"formula": "Ni2Ga3", "space_group": "P-3m1", "property": "surface energy and work function", "of": {"face": "(0 0 0 1)", "termination": "Ga, with Ni at 1.05 Å beneath it as cut"}, "method": {"name": "r²SCAN on a slab", "program": "dft", "known_error": "In our r²SCAN tests, work functions were 0.2 eV too low on average and up to 0.7 (37 faces of 16 crystals), and five elements' mean surface energies within 21% of measurement; compounds' are untested."}, "notes": ["The slab has no spin, so any moment that Ni would take up at the face is left out.", "The surface stress is rough: in our test on one face of a metal, it went from 0.8 to 1.9 N/m with the mesh and the thickness.", "The cut breaks 21.4 Ga–Ga (2.69 Å) and 14.3 Ni–Ga (2.42 Å) bonds per nm², for the two new faces together.", "The slab is bare and stoichiometric. A learned potential (PET-OMat) chose its cut and starting positions, from which r²SCAN relaxed it. A reconstruction may have been missed, and no other thickness was tried."], "values": {"surface_energy_J_per_m2": 1.61, "work_function_eV": 4.63, "tensile_surface_stress_averaged_over_directions_N_per_m": 2.4, "outer_atoms_move_out_from_slab_middle_A": {"Ga": -0.03}}, "structure": {"cell": {"a": 4.023, "c": 4.846}, "sites": [["Ni", "2d", "1/3", "2/3", 0.142], ["Ga", "1a", 0, 0, 0], ["Ga", "2d", "1/3", "2/3", 0.6406]], "relaxed_in": "r²SCAN", "starting_structure": "a measured one from the Crystallography Open Database", "slab": {"atoms": 15, "thickness_A": 14.5, "surface_cell": {"a": 4.02, "b": 4.02, "gamma": 120.0}}}, "ground_state": {"method": "r²SCAN", "program": "dft", "energy_above_hull_meV_per_atom": 0, "magnetic_order": "none"}, "run_times": {"this_property": ["The learned potential PET-OMat, first guess at the structure, which DFT may not use (5 atoms): 8 s on 4 vCPUs (AMD EPYC).", "The learned potential PET-OMat, screening and relaxations of candidate slabs, 3 runs (at most 112 atoms): from 31 s (1 face) to 3.7 min (12 faces) on 16 vCPUs (AMD EPYC), summing to 5.2 min.", "r²SCAN relaxation in a fixed cell, 4 runs (cell with vacuum): from 9 s (15 atoms, 81 k-points, 5 steps) to 79 s (40 atoms, 40 k-points, 6 steps) on 16 vCPUs (AMD EPYC), summing to 2.7 min.", "r²SCAN single point, 4 runs: from 35 s (10 atoms, 1,596 k-points) to 59 s (40 atoms, 84 k-points, cell with vacuum) on 16 vCPUs (AMD EPYC), summing to 3.5 min.", "r²SCAN single point, 4 runs: from 17 s (5 atoms, 14×14×14 k-mesh) to 1.8 min (5 atoms, 4,508 k-points) on 4 vCPUs (AMD EPYC), summing to 3.5 min.", "Together these used 3.3 vCPU-hours.", "These runs were for 4 cuts of its faces together."]}}